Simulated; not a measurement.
{"material": "amorphous SiO₂/largely crystalline HfO₂ with an oxide layer of 50% In and 50% Nb", "family": "dipole layers between amorphous silica and largely crystalline hafnia", "design": {"dopant": "Nb", "codopant": "In", "share": 50}, "added_cations_1e14_per_cm2": {"In": 3.63, "Nb": 3.63}, "method": "Learned potentials made this structure. NEP89 quenched the two films, and PET-MAD relaxed them, and then, with every mass set to 25 u, melted the middle of the stack at 5000 K, held it at 3200 K for 4.5 ps, cooled it to 1400 K in 9 ps and then to 100 K, and relaxed it. r²SCAN at 500 eV (PAW, Γ point, dipole correction) then relaxed it for up to 12 steps, towards 0.12 eV/Å. Atoms tagged 0 stayed where the potentials put them, and those tagged 2 moved as one body. The undoped stacks' and crystalline oxides' values were calculated beforehand in the DFT code, with the same PAW files. A threshold shift is the vacuum step of a blank, which is the same stack with a layer of HfO₂, less this stack's.", "check_against_measurements": "This method missed its check: for six elements, differences between mean shifts were 0.32 V off, where 0.25 was allowed and predicting no change gives 0.44. That supports a large change's direction, and not its size. The other quantities are unchecked. No measured shift was compared for In. No measured shift was compared for Nb.", "limits": "There is no silicon channel, gate metal or fixed charge, and the layer was put at the interface by hand. The potentials have no explicit long-range electrostatics. PET-MAD's energies favour large dipoles more than r²SCAN's do, so it probably exaggerates differences between layers. The slab's free faces can set its gap. The melt's height is fixed by an assumed volume for each oxide, which the added thickness mostly repeats.", "note": "This is one small glass. Its step scatters from glass to glass by 0.6 to 1.2 V, depending on the layer, so only the mean of many is a prediction. A state's shares are as the DFT code divides it among the atoms, and another division would give other shares.", "zero_of_the_shifts": "The blank only adds HfO₂ to HfO₂, which should shift nothing, yet its vacuum step lies 0.26 ± 0.05 V from that of the stack with no layer, for an unknown cause. So the zero of these shifts is unsure by about that much, and those from the blank were mostly more negative than the measured ones. This layer's mean shift is negative from the blank and positive from the stack with no layer, so the calculation doesn't show which way it moves a threshold.", "threshold_shift_of_all_cells_V": {"mean": -0.036, "standard_error": 0.068, "cells": 126, "mean_from_the_stack_with_no_layer": 0.229}, "r2SCAN": {"vacuum_step_hafnia_less_silica_eV": -2.036, "slab_gap_eV": 2.979, "highest_filled_state_shares": {"O": 0.96, "Si": 0.04, "Hf": 0.0, "Nb": 0.0, "In": 0.0}, "lowest_empty_state_shares": {"O": 0.36, "Si": 0.01, "Hf": 0.03, "Nb": 0.55, "In": 0.05}, "threshold_shift_V": 0.477, "largest_force_left_eV_per_angstrom": 0.482, "dopants": {"In": {"effective_coordination_number": 4.61, "oxygen_bond_angstrom": 2.114, "share_of_its_oxygens_on_Si": 0.25, "share_of_its_oxygens_on_Hf": 0.69}, "Nb": {"effective_coordination_number": 4.05, "oxygen_bond_angstrom": 1.875, "share_of_its_oxygens_on_Si": 0.44, "share_of_its_oxygens_on_Hf": 0.44}}, "Si_O_Si_bridges": 41, "oxygens_on_one_Si": 14, "O_O_bonds": 0}, "structure_from_the_learned_potentials": {"cell_angstrom": [10.5, 10.5, 29.0], "elements": "O O Si O O O O Si Si O O Si O O O Si O O Si Si Si O O Si O O O Si O O Si Si O O O O O Si Si O O O Si Si O O Si O O Si O O O O O O O O O Si O Si Si O O O O Si Si O O Si O Hf O Hf O Hf Hf O O Hf Hf O O O O Hf O O O O O O O Hf O Hf O Hf O Hf O O Hf O O Hf O O O Hf O Hf O O O O O Hf O O O Hf O O O O Hf Hf O Hf Hf Hf O O O Hf O O O O O Hf O O O O O O O Nb In Nb O O O O Nb O Nb O In O In In O O", "tags": "011101000101001110010010000011001100010010101110111010100001101011110111112211121121222211222112111112122111222222221111121112121221121222211222111111111111111111111111", "positions_angstrom": [[2.293, 9.936, 7.044], [7.854, 0.495, 9.787], [5.289, 8.012, 10.643], [2.595, 5.403, 10.678], [10.026, 10.475, 7.25], [9.938, 8.5, 13.232], [7.614, 9.796, 5.941], [3.198, 8.731, 6.45], [0.568, 2.601, 8.518], [4.297, 1.69, 12.548], [9.346, 1.275, 5.153], [3.944, 1.385, 10.999], [1.461, 1.271, 8.525], [9.196, 4.045, 5.284], [4.458, 4.061, 13.629], [6.653, 6.382, 9.592], [5.505, 8.599, 12.156], [6.15, 9.936, 8.096], [1.002, 10.329, 7.944], [4.583, 5.216, 14.752], [3.392, 6.002, 7.326], [3.493, 7.612, 7.603], [4.771, 6.651, 13.974], [0.441, 7.893, 5.65], [5.853, 1.203, 6.135], [0.282, 7.858, 7.291], [1.754, 5.787, 7.393], [6.083, 5.442, 6.592], [7.847, 5.461, 10.048], [5.237, 0.585, 10.436], [0.398, 6.431, 8.102], [9.341, 2.633, 6.073], [1.369, 1.744, 16.855], [3.61, 2.834, 10.263], [2.081, 8.043, 5.378], [0.166, 2.857, 6.976], [4.703, 9.292, 5.968], [2.957, 4.189, 9.607], [6.062, 10.117, 6.48], [10.09, 9.16, 5.069], [3.705, 2.088, 15.146], [6.029, 2.026, 8.596], [0.553, 2.792, 13.75], [9.2, 10.286, 5.844], [1.284, 9.38, 9.272], [1.459, 3.792, 9.098], [2.515, 9.278, 10.343], [9.614, 5.577, 7.506], [7.79, 2.676, 11.257], [3.624, 2.658, 13.638], [9.848, 2.282, 9.596], [6.267, 6.156, 8.035], [4.015, 8.746, 9.957], [4.55, 5.86, 6.125], [2.73, 0.277, 10.961], [10.116, 6.56, 5.138], [7.469, 5.895, 5.819], [5.995, 3.833, 6.596], [8.076, 2.392, 7.053], [6.333, 0.579, 9.256], [6.734, 8.041, 9.852], [9.087, 5.544, 5.929], [8.745, 1.587, 10.604], [3.85, 4.76, 8.296], [2.024, 8.038, 11.296], [0.586, 6.23, 12.333], [5.248, 6.357, 10.535], [1.464, 6.539, 10.998], [6.465, 2.39, 7.078], [8.5, 6.216, 12.84], [0.461, 6.556, 9.693], [9.895, 6.834, 13.282], [5.1, 3.105, 17.668], [3.404, 2.15, 17.053], [4.578, 0.6, 21.922], [8.07, 1.862, 23.501], [8.665, 3.9, 15.653], [1.174, 0.666, 19.815], [4.558, 3.532, 19.594], [6.316, 3.013, 23.93], [4.41, 8.668, 18.85], [4.586, 7.008, 19.989], [9.817, 4.448, 22.398], [0.145, 1.226, 14.283], [4.578, 5.85, 21.916], [9.824, 0.572, 23.875], [1.067, 0.606, 21.917], [4.572, 7.11, 23.498], [10.009, 3.442, 12.779], [6.364, 9.799, 20.328], [9.826, 8.263, 23.928], [8.074, 8.578, 22.115], [4.575, 8.577, 22.109], [4.52, 5.498, 18.725], [7.184, 8.705, 17.366], [4.571, 1.862, 23.501], [0.158, 2.283, 19.462], [2.916, 5.844, 17.438], [0.962, 9.954, 18.099], [7.744, 1.666, 19.851], [7.91, 3.141, 18.595], [1.068, 1.863, 23.5], [10.193, 9.756, 20.281], [1.067, 3.33, 22.108], [1.07, 7.113, 23.495], [2.659, 9.746, 20.306], [2.515, 6.868, 19.735], [6.567, 6.857, 16.92], [6.327, 0.572, 23.872], [4.57, 3.324, 22.106], [2.82, 5.82, 23.86], [9.823, 9.7, 22.401], [8.066, 5.856, 21.918], [2.819, 4.443, 22.396], [8.068, 3.329, 22.11], [1.062, 5.853, 21.915], [2.785, 4.219, 20.393], [0.555, 5.18, 17.672], [3.204, 5.208, 15.607], [0.992, 8.12, 19.269], [2.626, 3.847, 17.973], [2.821, 8.26, 23.926], [3.104, 1.691, 19.433], [6.991, 3.501, 16.816], [9.82, 4.659, 20.286], [6.321, 5.82, 23.874], [8.237, 0.333, 18.552], [6.321, 8.262, 23.931], [3.663, 8.943, 16.847], [6.326, 9.696, 22.404], [8.078, 0.605, 21.919], [1.004, 4.045, 19.421], [4.522, 0.088, 19.657], [6.319, 4.447, 22.4], [4.179, 0.301, 17.566], [9.818, 3.014, 23.928], [2.821, 0.571, 23.868], [8.072, 7.11, 23.502], [2.82, 3.012, 23.926], [7.572, 9.997, 13.927], [9.653, 7.402, 19.217], [1.073, 8.58, 22.104], [9.817, 5.822, 23.87], [2.824, 9.696, 22.401], [2.005, 7.71, 17.406], [9.54, 10.001, 15.697], [2.068, 2.78, 13.183], [7.112, 7.458, 15.065], [0.73, 3.741, 15.13], [2.184, 9.758, 15.583], [6.244, 4.416, 20.343], [9.312, 10.251, 13.51], [8.511, 4.495, 11.723], [5.811, 8.224, 13.989], [6.622, 7.075, 19.369], [7.938, 5.525, 17.473], [4.533, 7.129, 16.787], [4.887, 9.265, 15.18], [0.764, 0.137, 16.252], [10.205, 6.429, 14.869], [10.106, 4.92, 15.994], [5.78, 1.781, 19.823], [7.588, 10.448, 16.441], [5.885, 5.014, 15.754], [8.064, 5.494, 19.614], [8.044, 8.812, 19.356], [9.385, 0.613, 11.843], [6.956, 1.753, 16.027]]}, "structure_after_r2SCAN": {"cell_angstrom": [10.5, 10.5, 29.0], "elements": "O O Si O O O O Si Si O O Si O O O Si O O Si Si Si O O Si O O O Si O O Si Si O O O O O Si Si O O O Si Si O O Si O O Si O O O O O O O O O Si O Si Si O O O O Si Si O O Si O Hf O Hf O Hf Hf O O Hf Hf O O O O Hf O O O O O O O Hf O Hf O Hf O Hf O O Hf O O Hf O O O Hf O Hf O O O O O Hf O O O Hf O O O O Hf Hf O Hf Hf Hf O O O Hf O O O O O Hf O O O O O O O Nb In Nb O O O O Nb O Nb O In O In In O O", "tags": "011101000101001110010010000011001100010010101110111010100001101011110111112211121121222211222112111112122111222222221111121112121221121222211222111111111111111111111111", "positions_angstrom": [[2.293, 9.936, 7.044], [7.862, 0.507, 9.749], [5.266, 8.067, 10.553], [2.609, 5.403, 10.667], [10.026, 10.475, 7.25], [9.88, 8.584, 13.11], [7.614, 9.796, 5.941], [3.198, 8.731, 6.45], [0.568, 2.601, 8.518], [4.366, 1.78, 12.54], [9.346, 1.275, 5.153], [3.975, 1.41, 11.003], [1.461, 1.271, 8.525], [9.196, 4.045, 5.284], [4.253, 4.263, 13.482], [6.654, 6.435, 9.57], [5.428, 8.714, 12.042], [6.15, 9.936, 8.096], [1.002, 10.329, 7.944], [4.401, 5.408, 14.617], [3.392, 6.002, 7.326], [3.493, 7.612, 7.603], [4.647, 6.876, 13.911], [0.441, 7.893, 5.65], [5.853, 1.203, 6.135], [0.282, 7.858, 7.291], [1.754, 5.787, 7.393], [6.083, 5.442, 6.592], [7.876, 5.552, 10.015], [5.256, 0.594, 10.438], [0.398, 6.431, 8.102], [9.341, 2.633, 6.073], [1.181, 2.019, 16.694], [3.626, 2.838, 10.248], [2.081, 8.043, 5.378], [0.166, 2.857, 6.976], [4.703, 9.292, 5.968], [2.959, 4.184, 9.598], [6.062, 10.117, 6.48], [10.09, 9.16, 5.069], [3.605, 2.317, 15.079], [6.029, 2.026, 8.596], [0.547, 2.815, 13.542], [9.2, 10.286, 5.844], [1.278, 9.403, 9.286], [1.462, 3.788, 9.102], [2.53, 9.31, 10.325], [9.614, 5.577, 7.506], [7.719, 2.724, 11.176], [3.578, 2.778, 13.531], [9.832, 2.318, 9.575], [6.267, 6.156, 8.035], [4.008, 8.798, 9.846], [4.55, 5.86, 6.125], [2.767, 0.285, 10.999], [10.116, 6.56, 5.138], [7.469, 5.895, 5.819], [5.995, 3.833, 6.596], [8.076, 2.392, 7.053], [6.336, 0.584, 9.244], [6.733, 8.09, 9.808], [9.087, 5.544, 5.929], [8.705, 1.64, 10.553], [3.85, 4.76, 8.296], [2.091, 8.048, 11.273], [0.607, 6.287, 12.293], [5.245, 6.414, 10.503], [1.503, 6.562, 10.969], [6.465, 2.39, 7.078], [8.518, 6.235, 12.788], [0.479, 6.574, 9.688], [9.892, 6.92, 13.175], [4.941, 3.329, 17.559], [3.216, 2.403, 16.978], [4.32, 0.917, 21.888], [7.812, 2.179, 23.467], [8.666, 4.252, 15.809], [0.884, 0.978, 19.755], [4.308, 3.809, 19.474], [6.058, 3.33, 23.896], [4.196, 8.902, 18.814], [4.454, 7.247, 19.942], [9.558, 4.764, 22.364], [0.085, 1.313, 14.16], [4.319, 6.166, 21.882], [9.565, 0.888, 23.841], [0.808, 0.922, 21.883], [4.314, 7.426, 23.464], [10.019, 3.458, 12.554], [6.184, 10.221, 20.259], [9.567, 8.579, 23.894], [7.815, 8.895, 22.08], [4.316, 8.893, 22.075], [4.408, 5.812, 18.609], [6.962, 8.803, 17.288], [4.312, 2.179, 23.467], [0.121, 2.69, 19.305], [2.786, 6.149, 17.355], [0.725, 10.283, 18.019], [7.379, 1.688, 19.805], [7.64, 3.227, 18.618], [0.809, 2.179, 23.465], [9.818, 10.185, 20.252], [0.809, 3.646, 22.074], [0.811, 7.43, 23.46], [2.36, 9.998, 20.237], [2.251, 6.984, 19.52], [6.347, 7.0, 16.662], [6.068, 0.888, 23.838], [4.312, 3.64, 22.072], [2.561, 6.137, 23.826], [9.564, 10.016, 22.367], [7.807, 6.172, 21.883], [2.56, 4.76, 22.361], [7.809, 3.645, 22.076], [0.803, 6.17, 21.88], [2.58, 4.48, 20.365], [0.522, 5.477, 17.51], [3.042, 5.434, 15.517], [0.898, 8.412, 19.095], [2.547, 4.129, 17.955], [2.562, 8.577, 23.892], [2.866, 1.906, 19.298], [6.856, 3.676, 16.812], [9.583, 4.977, 20.231], [6.062, 6.137, 23.84], [7.953, 0.49, 18.395], [6.062, 8.578, 23.897], [3.572, 9.231, 16.726], [6.067, 10.012, 22.369], [7.82, 0.921, 21.885], [0.826, 4.493, 19.37], [4.247, 0.35, 19.591], [6.06, 4.764, 22.366], [4.057, 0.562, 17.492], [9.559, 3.33, 23.894], [2.562, 0.887, 23.834], [7.813, 7.426, 23.468], [2.561, 3.328, 23.892], [7.439, 10.006, 13.739], [9.57, 7.762, 19.049], [0.814, 8.896, 22.07], [9.558, 6.138, 23.836], [2.565, 10.012, 22.367], [1.889, 8.044, 17.269], [9.353, 10.224, 15.589], [2.052, 2.736, 12.97], [7.044, 7.555, 14.874], [0.727, 3.817, 14.862], [2.078, 10.044, 15.518], [5.943, 4.719, 20.317], [9.204, 10.298, 13.437], [8.498, 4.53, 11.637], [5.754, 8.43, 13.867], [6.449, 7.426, 19.709], [7.415, 5.682, 17.605], [4.356, 7.386, 16.667], [4.903, 9.495, 15.128], [0.606, 0.396, 16.125], [10.255, 6.599, 14.761], [10.243, 5.053, 15.807], [5.445, 2.068, 19.765], [7.359, 10.582, 16.356], [5.711, 5.165, 15.604], [7.745, 5.679, 19.648], [7.865, 9.019, 19.282], [9.325, 0.684, 11.806], [6.977, 1.971, 15.912]]}, "run_times": ["melt and quench of 2 cells with the learned potential PET-MAD, 64 runs (168 atoms): 4,223 to 6,777 s each on 4 vCPUs (AMD EPYC).", "r²SCAN relaxation, 127 runs (168 atoms): 143 to 1,041 s each on 16 vCPUs (AMD EPYC, Intel Xeon).", "HSE06 single point, 4 runs (168 atoms): 606 to 761 s each on 16 vCPUs (AMD EPYC, Intel Xeon)."]}